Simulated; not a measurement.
{"series": "A molecule parts over two of the surface's atoms (the etchant: X₂; the proton's relay: none; the surface: bare GaAs(110); the earlier steps: 1 × X₂ on one Ga; the atoms to which its halves are drawn: Ga and As)", "what_changes": "the halogen X", "about": "These values are gathered from the members' own records, and the series may have further members that aren't given here. A pair of members is compared in the methods that have both. The methods disagree on it if two put it in opposite orders, each by more than any stated margin, and it's otherwise too close to tell if one is within that margin. Signs are counted likewise. A percentage is null where the mean size is within the margin. Agreement between methods doesn't show that they're right.", "quantities": [{"quantity": "the adsorption energy, in eV", "methods_and_checks": ["Plane-wave PAW DFT on slabs in VASP 6.6.1, with no zero-point terms. A learned potential proposed the structures, r²SCAN+rVV10 converged them, and any other method is a single point on those. This sort of step hasn't been checked against measurements. Where 17 saddles from the same search were set against experiments, mostly for small molecules on silicon and metals, r²SCAN+rVV10's energy from the gas was off by 0.38 eV on average (70% of their mean size), and too low in 16. These checks, and any counts of repeated searches, are from calculations in our DFT code, another code. The quickest 26 of 28 steps that were searched afresh in both codes had the same sort of outcome, though in one a search found only a part of the path. Their r²SCAN+rVV10 barriers and other energies differed by a mean 0.018 eV (under 2%), and by at most 0.05 eV but for two reaction energies (0.13 and 0.28 eV), whose searches probably found different products. The other 2 weren't compared. RPBE has no dispersion term, so can put a state that dispersion binds, as it does a large adsorbed molecule, far too high. The methods' agreement is therefore also counted without it."], "members": [{"member": "F", "note": "Its own record lists a doubt. Its path starts with one bond already parted, for which no saddle was located. On its path the gas has already split at other atoms by the path's start, at -5.78 eV in r²SCAN+rVV10, and the way on to the named cation is uphill. In its path's product the new halogen lies nearer to a second cation, Ga53.", "r²SCAN+rVV10": -0.16, "HSE06-D3(BJ)": -0.06, "rev-vdW-DF2": -0.13, "RPBE": 0.03}, {"member": "Cl", "note": "Its own record lists a doubt. Its path starts with one bond already parted, for which no saddle was located. On its path the gas has already split at other atoms by the path's start, at -2.81 eV in r²SCAN+rVV10, and the way on to the named cation is uphill. In its path's product the new halogen also bridges to a second cation, Ga50.", "r²SCAN+rVV10": -0.64, "HSE06-D3(BJ)": -0.46, "rev-vdW-DF2": -0.69, "RPBE": -0.03}, {"member": "Br", "note": "Its own record lists a doubt. Its path starts with one bond already parted, for which no saddle was located. On its path the gas has already split at other atoms by the path's start, at -2.26 eV in r²SCAN+rVV10, and the way on to the named cation is uphill. In its path's product the new halogen also bridges to a second cation, Ga50.", "r²SCAN+rVV10": -0.83, "HSE06-D3(BJ)": -0.84, "rev-vdW-DF2": -0.87, "RPBE": -0.23}], "agreement": {"margin": 0.03, "all methods but RPBE": {"on_each_member's_sign": {"agree": 3, "disagree": 0}, "on_each_pair's_order": {"agree": 3, "disagree": 0}}, "all methods": {"on_each_member's_sign": {"agree": 1, "disagree": 0, "too_close_to_tell": 2}, "on_each_pair's_order": {"agree": 3, "disagree": 0}}, "HSE06-D3(BJ) against r²SCAN+rVV10": {"on_each_member's_sign": {"agree": 3, "disagree": 0}, "on_each_pair's_order": {"agree": 3, "disagree": 0}, "mean_difference": 0.09, "mean_absolute_difference_as_percent_of_the_mean_size": 17.8, "mean_absolute_difference_in_changes_between_members_as_percent_of_their_mean_size": 28.4}, "rev-vdW-DF2 against r²SCAN+rVV10": {"on_each_member's_sign": {"agree": 3, "disagree": 0}, "on_each_pair's_order": {"agree": 3, "disagree": 0}, "mean_difference": -0.02, "mean_absolute_difference_as_percent_of_the_mean_size": 7.4, "mean_absolute_difference_in_changes_between_members_as_percent_of_their_mean_size": 11.9}, "RPBE against r²SCAN+rVV10": {"on_each_member's_sign": {"agree": 1, "disagree": 0, "too_close_to_tell": 2}, "on_each_pair's_order": {"agree": 3, "disagree": 0}, "mean_difference": 0.467, "mean_absolute_difference_as_percent_of_the_mean_size": 85.9, "mean_absolute_difference_in_changes_between_members_as_percent_of_their_mean_size": 62.7}}}, {"quantity": "the reaction energy, in eV", "methods_and_checks": ["Plane-wave PAW DFT on slabs in VASP 6.6.1, with no zero-point terms. A learned potential proposed the structures, r²SCAN+rVV10 converged them, and any other method is a single point on those. This sort of step hasn't been checked against measurements. Where 17 saddles from the same search were set against experiments, mostly for small molecules on silicon and metals, r²SCAN+rVV10's energy from the gas was off by 0.38 eV on average (70% of their mean size), and too low in 16. These checks, and any counts of repeated searches, are from calculations in our DFT code, another code. The quickest 26 of 28 steps that were searched afresh in both codes had the same sort of outcome, though in one a search found only a part of the path. Their r²SCAN+rVV10 barriers and other energies differed by a mean 0.018 eV (under 2%), and by at most 0.05 eV but for two reaction energies (0.13 and 0.28 eV), whose searches probably found different products. The other 2 weren't compared. RPBE has no dispersion term, so can put a state that dispersion binds, as it does a large adsorbed molecule, far too high. The methods' agreement is therefore also counted without it."], "members": [{"member": "F", "note": "Its own record lists a doubt. On its path the gas has already split at other atoms by the path's start, at -5.78 eV in r²SCAN+rVV10, and the way on to the named cation is uphill. In its path's product the new halogen lies nearer to a second cation, Ga53. Its path ends as *GaF–F + F (on 1 As), where F63 is shared with Ga53.", "r²SCAN+rVV10": -5.45, "HSE06-D3(BJ)": -5.2, "rev-vdW-DF2": -5.25, "RPBE": -4.7}, {"member": "Cl", "note": "Its own record lists a doubt. On its path the gas has already split at other atoms by the path's start, at -2.81 eV in r²SCAN+rVV10, and the way on to the named cation is uphill. In its path's product the new halogen also bridges to a second cation, Ga50. Its path ends as *GaCl–Cl + Cl (on 1 As), where Cl63 is shared with Ga50.", "r²SCAN+rVV10": -2.28, "HSE06-D3(BJ)": -2.12, "rev-vdW-DF2": -2.19, "RPBE": -1.44}, {"member": "Br", "note": "Its own record lists a doubt. On its path the gas has already split at other atoms by the path's start, at -2.26 eV in r²SCAN+rVV10, and the way on to the named cation is uphill. In its path's product the new halogen also bridges to a second cation, Ga50. Its path ends as *GaBr–Br + Br (on 1 As), where Br63 is shared with Ga50.", "r²SCAN+rVV10": -1.72, "HSE06-D3(BJ)": -1.71, "rev-vdW-DF2": -1.7, "RPBE": -0.85}], "agreement": {"margin": 0.03, "all methods but RPBE": {"on_each_member's_sign": {"agree": 3, "disagree": 0}, "on_each_pair's_order": {"agree": 3, "disagree": 0}}, "all methods": {"on_each_member's_sign": {"agree": 3, "disagree": 0}, "on_each_pair's_order": {"agree": 3, "disagree": 0}}, "HSE06-D3(BJ) against r²SCAN+rVV10": {"on_each_member's_sign": {"agree": 3, "disagree": 0}, "on_each_pair's_order": {"agree": 3, "disagree": 0}, "mean_difference": 0.14, "mean_absolute_difference_as_percent_of_the_mean_size": 4.4, "mean_absolute_difference_in_changes_between_members_as_percent_of_their_mean_size": 6.4}, "rev-vdW-DF2 against r²SCAN+rVV10": {"on_each_member's_sign": {"agree": 3, "disagree": 0}, "on_each_pair's_order": {"agree": 3, "disagree": 0}, "mean_difference": 0.103, "mean_absolute_difference_as_percent_of_the_mean_size": 3.3, "mean_absolute_difference_in_changes_between_members_as_percent_of_their_mean_size": 4.8}, "RPBE against r²SCAN+rVV10": {"on_each_member's_sign": {"agree": 3, "disagree": 0}, "on_each_pair's_order": {"agree": 3, "disagree": 0}, "mean_difference": 0.82, "mean_absolute_difference_as_percent_of_the_mean_size": 26.0, "mean_absolute_difference_in_changes_between_members_as_percent_of_their_mean_size": 3.2}}}]}